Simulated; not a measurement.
{"formula": "YBi(PO4)2", "space_group": "I-4m2", "property": "refractive index and optical absorption", "method": {"name": "r²SCAN by independent particles, moved to HSE06's gap, without excitons, local fields, phonons or spin–orbit coupling", "program": "dft", "known_error": "In our tests on 54 crystals with direct gaps over 1.2 eV, it missed the refractive index measured below the gap by 3% on average, while Abbe numbers were about a quarter too high, and absorption near the edge was often only half the measured."}, "notes": ["If p, d or f levels of Bi form a band edge, spin–orbit coupling mixes them, which can shrink the spread between polarisations.", "The onsets share the error of HSE06's gap. In our tests on 56 compounds of Tl, Pb or Bi, HSE06 without spin–orbit coupling missed the measured gap by 0.5 eV on average, and was usually too wide.", "Coordinates of k are in the reciprocal axes of the conventional cell.", "The remaining notes are on the crystal's structure and ground state.", "With spin–orbit coupling a gap in r²SCAN is usually too narrow, so it needn't be nearer the real one than the gap without."], "caution": "Some of these results are doubtful; see the notes after them.", "structure": {"cell": {"a": 7.015, "c": 6.11}, "sites": [["Y", "2a", 0, 0, 0], ["Bi", "2c", 0, 0.5, 0.25], ["P", "2b", 0, 0, 0.5], ["P", "2d", 0, 0.5, 0.75], ["O", "8i", 0.1696, 0, 0.6606], ["O", "8i", 0.3247, 0, 0.0966]], "relaxed_in": "r²SCAN", "starting_structure": "a calculated one, made by putting other elements into a structure from the Materials Project or the Crystallography Open Database and relaxing it with the learned potential PET-OMat"}, "values": {"refractive_index_at_long_wavelengths": 1.85, "electronic_permittivity": 3.43, "refractive_index_at_589_nm": 1.88, "refractive_index_at_589_nm_by_polarisation": {"across c": 1.85, "along c": 1.93}, "birefringence_at_long_wavelengths": 0.083, "birefringence_at_589_nm": 0.085, "abbe_number": 46, "onset_of_direct_absorption_at_1_per_μm_eV": 6.24, "onset_above_band_gap_eV": 0.0, "onset_of_direct_absorption_at_10_per_μm_eV": 6.39, "direct_absorption_at_589_nm_per_μm": 0, "efficiency_of_an_ideal_solar_cell_0.5_μm_thick_by_direct_absorption_percent": 0.0}, "ground_state": {"method": "r²SCAN", "program": "dft", "energy_above_hull_meV_per_atom": 22, "magnetic_order": "none"}, "notes_on_the_results": {"notes": ["Every transition is moved up by 0.80 eV, which makes the least direct gap 6.24 eV, as in HSE06. That is also its band gap.", "The transition across r²SCAN's least direct gap, at the zone-boundary point k = (0.5, 0.5, 0), is allowed: its Kane energy 2|p|²/m is 3.00 eV, as a mean over polarisations (4.5 across c and 0.00 along c).", "Some polarisation reaches 1 per μm at 6.24 eV, and at 6.64 eV all of them do, a spread of 0.40 eV. By axis, it is first reached at 6.24 eV across c and 6.64 eV along c.", "Up to 13 eV, the mean ε₂, smoothed, has peaks of 3.0 at 6.8 eV, 5.4 at 9.1 eV and 3.4 at 11.8 eV.", "Spin–orbit coupling, which is left out, narrows the least direct gap by 1.20 eV, and may move the onsets by as much.", "The remaining notes are on the crystal's structure and ground state.", "Without spin–orbit coupling, a wide gap in r²SCAN of an oxide of Bi is typically within about 10% of the measured edge of absorption."]}, "run_times": {"this_property": ["HSE06 single point with band energies (12 atoms, 32 k-points, bands at 2 k-points): 18 s on 16 vCPUs (AMD EPYC).", "r²SCAN single point with independent-particle optics, 2 runs (12 atoms, 5×5×5 k-mesh): 13 s (1 k-point for the optics, 28 empty bands) and 91 s (39 empty bands) on 4 vCPUs (AMD EPYC).", "Together these used 12 vCPU-minutes."]}}